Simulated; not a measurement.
{"formula": "SrCaMgSbAs", "space_group": "Cmc2_1", "property": "lattice thermal conductivity", "of": {"temperature_K": 300}, "method": {"name": "the phonons' Boltzmann equation with three-phonon, four-phonon and isotope scattering, and wave-like tunnelling between branches, on forces from r²SCAN+rVV10", "program": "The DFT code, phono3py 4.13 and FourPhonon 1.3, with our own scripts for the force constants", "known_error": "In our test of r²SCAN near 300 K on 44 crystals that are bonded in three dimensions, it lay typically 13% above single crystals' measured values and 50% above polycrystals', and one in ten was off by a factor of 2."}, "notes": ["The crystal is taken as perfectly ordered, and any mixing of its elements on one kind of site, as in a solid solution, would usually lower the conductivity, and greatly if their masses differ widely.", "The conductivity is a mean over directions, for the perfect lattice as it is at 0 K, whether or not that survives to this temperature.", "The force constants were fitted to the forces in 142 randomly displaced supercells, with Born charges found by perturbation theory with r²SCAN.", "The strongest bonds set the cubic forces' share, which says little of a loosely held atom.", "The carriers' medians are weighted by the heat that each mode carries, and that of the free path needn't be the product of the other two. These medians follow whichever modes still carry the heat, so more scattering can raise them.", "Branches are counted from the lowest at each wavevector.", "The phonons' mesh has 810 wavevectors, and a listed mode's share of the heat is that of all its equivalent wavevectors together. The modes nearest Γ also stand for the longer waves that the mesh misses, so their shares, and those of the lowest frequencies, depend on the mesh.", "Tunnelling between branches is in the conductivity, and is left out of the shares of the heat and of the medians.", "Wavevectors q are in the reciprocal axes of the conventional cell. After ≡ comes the shortest equivalent one.", "The values leave out spin–orbit coupling.", "The remaining notes are on the crystal's structure and ground state.", "Without spin–orbit coupling, a narrow gap in r²SCAN+rVV10 of a compound of Sb, Te, Hg or Tl can be too wide as well as too narrow."], "values": {"conductivity_W_per_m_K": 2.3, "conductivity_by_axis_W_per_m_K": {"a": 2.8, "b": 1.9, "c": 2.3}, "isotopically_pure_conductivity_W_per_m_K": 2.4, "conductivity_in_100_nm_grains_W_per_m_K": 1.7, "conductivity_by_axis_within_one_100_nm_grain_W_per_m_K": {"a": 2.1, "b": 1.2, "c": 1.7}, "frequency_below_which_heat_is_carried_in_100_nm_grains_cm-1": {"50%": 55, "90%": 131}, "percent_of_heat_by_the_lowest_three_branches_in_100_nm_grains": 62, "lattice_thermal_diffusivity_mm2_per_s": 1.7, "isochoric_heat_capacity_MJ_per_m3_K": 1.38, "heat_carriers": {"median_free_path_nm": 28, "median_speed_km_per_s": 2.3, "median_lifetime_ps": 11, "percent_of_heat_capacity_that_carries_half_the_heat": 1.1}, "frequency_below_which_heat_is_carried_cm-1": {"50%": 44, "90%": 115}, "percent_of_heat_by_frequency_cm-1": {"0 to 20": 13, "20 to 40": 29, "40 to 60": 24, "60 to 80": 13, "80 to 100": 5, "100 to 120": 6, "120 to 140": 3, "140 to 160": 2, "over 160": 5}, "percent_of_heat_by_branch": {"1": 27, "2": 20, "3": 25, "4": 5, "5": 4, "6": 2, "7 to 30": 17}, "modes_that_carry_the_most_heat": [{"branch": 3, "at": "q = (1/15, 0, 0)", "equivalent_wavevectors": 2, "frequency_cm-1": 24, "speed_km_per_s": 4.7, "lifetime_ps": 54, "percent_of_heat": 3.0}, {"branch": 3, "at": "q = (0, 1/3, 1/9)", "equivalent_wavevectors": 4, "frequency_cm-1": 34, "speed_km_per_s": 4.0, "lifetime_ps": 31, "percent_of_heat": 2.8}, {"branch": 1, "at": "q = (0, 0, 1/9)", "equivalent_wavevectors": 2, "frequency_cm-1": 13, "speed_km_per_s": 2.5, "lifetime_ps": 150, "percent_of_heat": 2.7}, {"branch": 1, "at": "q = (0, 1/3, 0)", "equivalent_wavevectors": 2, "frequency_cm-1": 16, "speed_km_per_s": 2.4, "lifetime_ps": 120, "percent_of_heat": 2.7}, {"branch": 3, "at": "q = (1/15, 1/3, 1/9)", "equivalent_wavevectors": 8, "frequency_cm-1": 42, "speed_km_per_s": 4.2, "lifetime_ps": 12, "percent_of_heat": 2.0}, {"branch": 3, "at": "q = (0, 1/3, 0)", "equivalent_wavevectors": 2, "frequency_cm-1": 28, "speed_km_per_s": 4.3, "lifetime_ps": 30, "percent_of_heat": 2.0}, {"branch": 3, "at": "q = (1/15, 0, 1/9)", "equivalent_wavevectors": 4, "frequency_cm-1": 32, "speed_km_per_s": 4.3, "lifetime_ps": 22, "percent_of_heat": 2.0}, {"branch": 1, "at": "q = (1/15, 1/3, 0)", "equivalent_wavevectors": 4, "frequency_cm-1": 20, "speed_km_per_s": 2.5, "lifetime_ps": 57, "percent_of_heat": 1.9}], "heat_capacity_weighted_anharmonic_linewidth_percent_of_frequency": 1.4, "cubic_forces_at_classical_thermal_displacements_percent_of_harmonic": 18, "four_phonon_percent_of_heat_carrying_phonons_scattering": 8, "tunnelling_percent_of_conductivity": 4}, "structure": {"cell": {"a": 4.539, "b": 17.746, "c": 7.073}, "sites": [["Sr", "4a", 0, 0.1913, 0], ["Ca", "4a", 0, 0.0207, 0.2808], ["Mg", "4a", 0, 0.4074, 0.1216], ["Sb", "4a", 0, 0.1713, 0.5107], ["As", "4a", 0, 0.4444, 0.4954]], "relaxed_in": "r²SCAN+rVV10", "starting_structure": "a calculated one from the Open Quantum Materials Database"}, "ground_state": {"method": "r²SCAN+rVV10", "program": "dft", "energy_above_hull_meV_per_atom": 0, "magnetic_order": "none"}, "notes_on_the_results": {"notes": ["The conductivity would be 11% higher without four-phonon scattering, and 2% lower in the relaxation-time approximation.", "Our own correction for the longest sound waves, which phono3py's mesh samples poorly, gives 12% of the conductivity.", "The grains' walls are taken to scatter every phonon. The conductivity in grains includes 0.10 W/(m K) of tunnelling, which was calculated again with the walls' scattering added to the modes' widths. The values by axis within one grain include tunnelling.", "Tunnelling isn't calculated again for the mean values without four-phonon scattering and with one isotope of each element, but is held at 0.10 W/(m K).", "By the fitted force constants, the lowest optical mode at Γ is 71 cm⁻¹, moving the atoms mostly along c, with 67% of its kinetic energy on Sb and 29% on Sr; and the lowest mode of the waves that double the cell, at the zone-boundary point q = (1, 0, 0) ≡ (0, 1, 0), is 38 cm⁻¹, moving the atoms mostly along c, with 35% of its kinetic energy on Sb, 28% on As, 15% on Ca and 13% on Sr. Under 40 cm⁻¹ the fit can be off by tens of cm⁻¹, and can hide a weak instability. A mode can be low because its atoms are heavy, so these shares needn't show which atom is held most loosely.", "A separate calculation of its harmonic spectrum, by frozen waves, found no imaginary mode at its own wavevectors."]}, "run_times": {"this_property": ["Drawing of randomly displaced supercells: 1 s on 4 vCPUs (Intel Xeon).", "r²SCAN+rVV10 single point, 146 runs: from 8 s (30 atoms, 2×2×2 k-mesh) to 27 s (50 atoms, 12 k-points) on 16 vCPUs, summing to 32 min.", "r²SCAN DFPT permittivity and Born charges with their ground state (10 atoms, 120 k-points, 360-point k-mesh for the density and further k-points of its own for the field's response): 71 s on 16 vCPUs (AMD EPYC).", "phono3py and FourPhonon, phonon Boltzmann transport with three-phonon scattering and randomly sampled four-phonon processes, after a fit of force constants to given forces (10 atoms, 810 three-phonon q-points): 2.9 min on 16 vCPUs (Intel Xeon).", "Together these used 9.6 vCPU-hours."]}}